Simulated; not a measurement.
{"formula": "Sc5Te2", "space_group": "Cmcm", "property": "electric field gradients and quadrupole couplings", "method": {"name": "r²SCAN", "program": "dft", "known_error": "In our tests on 74 crystals, none a known magnet or with a U, 83 quadrupole couplings lay typically 10% from the measured ones, but small ones can be far off, and in four salts with nearly degenerate d orbitals Fe's Mössbauer splittings were mostly 1.6 to 3 times too large."}, "notes": ["The gradients are for atoms at rest. Vzz is the tensor's principal value of largest size. A coupling is the size of eQVzz/h, for the isotope's tabulated quadrupole moment Q (Stone, IAEA, INDC(NDS)-0833, 2021). A site's number counts its element's sites in the structure's order.", "Spin–orbit coupling is left out, which can move the gradients at and beside Te. In our tests it moved some heavy elements' by next to nothing, and Bi's in Bi₂Se₃ by over half.", "The gradients are those of the magnetic state, whose order, uneven filling of the orbitals or slight distortion can give a site a gradient or an asymmetry that the structure's symmetry forbids. Where it makes a site's atoms differ, the largest is given. An NQR line leaves out the hyperfine field of that order, which would split it.", "The remaining notes are on the crystal's structure and ground state.", "r²SCAN can give a metal moments that are too large, or that the real one lacks, and can choose the wrong order."], "caution": "Some of these results are doubtful; see the notes after them.", "structure": {"cell": {"a": 4.194, "b": 36.969, "c": 4.165}, "sites": [["Sc", "4c", 0, 0.0326, 0.25], ["Sc", "4c", 0, 0.2499, 0.25], ["Sc", "4c", 0, 0.4654, 0.25], ["Sc", "4c", 0, 0.612, 0.25], ["Sc", "4c", 0, 0.8267, 0.25], ["Te", "4c", 0, 0.6907, 0.25], ["Te", "4c", 0, 0.9059, 0.25]], "relaxed_in": "r²SCAN", "starting_structure": "a calculated one from the Alexandria database"}, "values": {"sites": {"Sc1": {"Vzz_1e21_V_per_m2": 1.82, "asymmetry": 0.82, "Vzz_axis": "along c", "isotope": "45Sc", "quadrupole_coupling_size_MHz": 9.66, "highest_NQR_line_MHz": 1.92}, "Sc2": {"Vzz_1e21_V_per_m2": 1.18, "asymmetry": 0.13, "Vzz_axis": "along b", "isotope": "45Sc", "quadrupole_coupling_size_MHz": 6.28, "highest_NQR_line_MHz": 1.34}, "Sc3": {"Vzz_1e21_V_per_m2": 2.06, "asymmetry": 0.72, "Vzz_axis": "along a", "isotope": "45Sc", "quadrupole_coupling_size_MHz": 11.0, "highest_NQR_line_MHz": 2.22}, "Sc4": {"Vzz_1e21_V_per_m2": -3.93, "asymmetry": 0.0, "Vzz_axis": "along b (towards a neighbouring Te)", "isotope": "45Sc", "quadrupole_coupling_size_MHz": 20.9, "highest_NQR_line_MHz": 4.48}, "Sc5": {"Vzz_1e21_V_per_m2": -3.85, "asymmetry": 0.01, "Vzz_axis": "along b (towards a neighbouring Te)", "isotope": "45Sc", "quadrupole_coupling_size_MHz": 20.5, "highest_NQR_line_MHz": 4.38}, "Te1": {"Vzz_1e21_V_per_m2": 0.56, "asymmetry": 0.06}, "Te2": {"Vzz_1e21_V_per_m2": 1.82, "asymmetry": 0.1}}}, "ground_state": {"method": "r²SCAN", "program": "dft", "energy_above_hull_meV_per_atom": 47, "magnetic_order": "ferromagnetic", "kind_of_order_is_decided_in_this_method": false}, "notes_on_the_results": {"notes": ["At Te1 and Te2, a coarser mesh of k-points may change the gradient by up to a quarter, or by 0.04 × 10²¹ V/m² where it is small.", "Where the asymmetry is near 1, Vzz's sign and axis say little.", "The remaining notes are on the crystal's structure and ground state.", "The magnetic order is undecided, since the lowest states are too close to rank with confidence."]}, "run_times": {"this_property": ["r²SCAN single point with electric field gradients, 2 runs (14 atoms, spin-polarised): 56 s (288 k-points) and 2.5 min (675 k-points) on 16 vCPUs."]}}